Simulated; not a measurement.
{"material": "TiN(001) on Ga₂O₃(11−20) (corundum structure)", "family": "metal films on ceramics with which they would react", "design": {"metal": "TiN(001)", "substrate": "alpha-Ga2O3(11-20)"}, "interface": "TiN(001) on Ga₂O₃(11−20) (corundum structure)", "metal_structure": "rock salt", "model": "A clean film on a clean face, at 0 K. It is strained to a common cell with at least six of its atoms to a layer, and never to a smaller one or a multiple of that, even where the two lattices match, so it usually meets the face at many different sites. The work of adhesion is the work to part them, or twice the metal's surface energy if that is less. The contact angle follows from it by the Young–Dupré equation.", "method": "r²SCAN+rVV10 with PAW at 450 eV, in the DFT code. The learned potential PET-MAD searched for the face's reconstruction and the film's placing, and DFT relaxed the lowest that it found, with the ceramic's lower half held and the film's outer layers rigid. There is no dipole correction. Each material's crystal and surface energy, and an insulator's band edges, were calculated once beforehand, and aren't among this design's timed runs.", "check_against_measurements": {"summary": "This method failed its check. On 45 pairs that would react, changes in the work of adhesion were 1.3 J/m² from those of liquid drops, mostly read at second hand, where 0.45 was allowed and predicting none gives 0.94. Under half of the large changes had the right sign. The drops' works were divided by 0.78, for temperature. A real drop lies on the products of its reaction, while this film lies on the unreacted crystal. The angle was not scored, and the height and any barrier are unchecked.", "properties": {}}, "warnings": ["A barrier below about 1 eV may be no barrier at all, since r²SCAN's Fermi level stops near its own conduction edge, which lies up to 0.8 eV below HSE06's.", "The film is perfectly ordered, and none of its elements is let gather at a face. Its contact angle is only formal."], "work_of_adhesion_J_per_m2": 1.81, "work_to_part_J_per_m2": 1.81, "work_to_part_before_sides_relax_J_per_m2": 2.95, "work_to_part_by_PET_MAD_J_per_m2": 1.37, "given_back_as_sides_relax_J_per_m2": {"film": 0.3, "ceramic": 0.84}, "contact_angle_degrees": 89, "metal_surface_energy_J_per_m2": 1.78, "ceramic_surface_energy_mean_of_both_faces_J_per_m2": 1.89, "first_layer_above_highest_ceramic_atom_angstrom": 2.08, "first_layer_to_nearest_ceramic_atom": {"N–O": {"least_angstrom": 2.68, "mean_angstrom": 2.83, "film_atoms": 9, "film_atoms_near_the_least": 8, "near_means_within_angstrom": 0.35}, "N–Ga": {"least_angstrom": 2.77, "mean_angstrom": 3.04, "film_atoms": 9, "film_atoms_near_the_least": 5, "near_means_within_angstrom": 0.35}, "Ti–O": {"least_angstrom": 2.05, "mean_angstrom": 2.51, "film_atoms": 9, "film_atoms_near_the_least": 6, "near_means_within_angstrom": 0.35}, "Ti–Ga": {"least_angstrom": 2.67, "mean_angstrom": 3.28, "film_atoms": 9, "film_atoms_near_the_least": 1, "near_means_within_angstrom": 0.35}}, "in_the_top_angstrom_of_a_cell_of_the_bare_face": "3 O and 4 Ga", "area_angstrom2": 77.0, "film_principal_strains": [-0.0031, -0.0387], "angle_as_laid_between_film_shortest_in_plane_bond_and_face_shortest_repeat_degrees": 11.2, "k_mesh": [3, 3, 1], "electron_barrier_with_HSE06_edges_eV": 0.21, "ceramic_HSE06_gap_on_its_mesh_eV": 4.76, "barrier_range_over_the_middle_atoms_eV": 0.63, "barrier_definition": "The bulk's HSE06 conduction edge, lined up on the electrostatic potential at the slab's middle atoms, less the slab's r²SCAN+rVV10 Fermi level. The range is the span of those atoms' line-ups. That span is between single sites of a thin, relaxed slab, and isn't the mean's error. In 173 test designs the innermost atoms alone moved the mean by at most about 0.25 eV.", "bulk_HSE06_and_r2SCAN_edges_seconds_on_16_CPUs": 32, "structure_relaxed_by_PET_MAD": {"cell_angstrom": [[-6.801, 5.29, 0.0], [-7.752, -5.29, 0.0], [0.0, 0.0, 28.863]], "elements": ["O", "O", "O", "O", "O", "O", "Ga", "Ga", "Ga", "Ga", "Ga", "Ga", "Ga", "Ga", "O", "O", "O", "O", "O", "O", "O", "O", "O", "O", "O", "O", "Ga", "Ga", "Ga", "Ga", "Ga", "Ga", "Ga", "Ga", "O", "O", "O", "O", "O", "O", "O", "O", "O", "O", "O", "O", "Ga", "Ga", "Ga", "Ga", "Ga", "Ga", "Ga", "Ga", "O", "O", "O", "O", "O", "O", "O", "O", "O", "O", "O", "O", "Ga", "Ga", "Ga", "Ga", "Ga", "Ga", "Ga", "Ga", "O", "O", "O", "O", "O", "O", "Ti", "Ti", "Ti", "Ti", "Ti", "Ti", "Ti", "Ti", "Ti", "N", "N", "N", "N", "N", "N", "N", "N", "N", "Ti", "Ti", "Ti", "Ti", "Ti", "Ti", "Ti", "Ti", "Ti", "N", "N", "N", "N", "N", "N", "N", "N", "N", "Ti", "Ti", "Ti", "Ti", "Ti", "Ti", "Ti", "Ti", "Ti", "N", "N", "N", "N", "N", "N", "N", "N", "N", "Ti", "Ti", "Ti", "Ti", "Ti", "Ti", "Ti", "Ti", "Ti", "N", "N", "N", "N", "N", "N", "N", "N", "N"], "positions_angstrom": [[-2.686, 0.122, 5.504], [-9.963, 0.122, 5.504], [-4.162, 2.652, 5.604], [-4.638, -2.638, 5.604], [-6.798, 3.568, 5.5], [-7.274, -1.722, 5.5], [-2.669, 1.766, 6.456], [-9.946, 1.766, 6.456], [-8.388, -0.619, 6.34], [-1.111, -0.619, 6.34], [-11.469, -0.894, 6.15], [-4.193, -0.894, 6.15], [-6.005, 2.159, 6.355], [-6.481, -3.13, 6.355], [-10.149, -1.77, 7.215], [-2.872, -1.77, 7.215], [-8.414, -3.926, 6.819], [-7.938, 1.364, 6.819], [-5.316, 0.319, 6.999], [-12.593, 0.319, 6.999], [-5.347, 2.706, 8.026], [-5.823, -2.584, 8.026], [-8.029, -0.769, 8.222], [-7.554, 4.52, 8.222], [-2.886, 0.899, 8.183], [-10.162, 0.899, 8.183], [-5.84, 4.209, 8.942], [-6.316, -1.08, 8.942], [-4.634, 1.17, 8.854], [-11.911, 1.17, 8.854], [-8.69, -4.136, 8.789], [-8.215, 1.153, 8.789], [-9.929, -1.094, 8.963], [-2.652, -1.094, 8.963], [-11.702, -0.803, 9.644], [-4.425, -0.803, 9.644], [-6.49, 0.803, 9.644], [-6.966, -4.486, 9.644], [-9.334, -2.645, 9.865], [-8.858, 2.645, 9.865], [-1.788, -0.018, 10.45], [-9.113, -0.03, 10.529], [-4.178, 1.873, 10.638], [-11.492, 1.874, 10.734], [-6.246, 3.437, 10.681], [-6.726, -1.831, 10.766], [-2.415, 1.536, 11.289], [-9.762, 1.468, 11.489], [-8.462, -1.485, 11.538], [-8.002, 3.704, 11.329], [-12.143, -1.511, 11.392], [-4.855, -1.49, 11.424], [-6.026, 1.549, 11.391], [-6.553, -3.754, 11.337], [-10.407, -1.736, 12.218], [-3.105, -1.811, 12.146], [-8.258, -3.401, 12.147], [-7.852, 1.752, 12.118], [-5.524, 0.033, 12.329], [-12.788, 0.06, 12.319], [-5.211, 2.696, 12.971], [-5.492, -2.279, 13.442], [-8.09, -1.217, 13.613], [-7.586, 4.092, 13.217], [-2.75, 0.894, 13.021], [-10.16, 0.862, 13.314], [-13.677, -0.554, 13.812], [-6.222, -0.553, 13.967], [-4.072, 1.755, 14.075], [-11.211, 1.933, 14.554], [-8.504, -3.081, 13.982], [-7.857, 2.253, 13.898], [-10.49, -0.879, 13.923], [-2.833, -0.794, 13.725], [-12.19, -0.958, 14.855], [-4.339, -0.016, 14.803], [-6.752, 1.162, 14.821], [-7.704, -4.47, 14.844], [-10.18, -2.623, 14.814], [-9.224, 3.1, 14.88], [-8.386, -0.616, 17.132], [-10.675, 1.151, 17.056], [-12.469, -1.183, 16.886], [-14.328, -3.612, 16.894], [-12.914, 2.89, 17.119], [-14.734, 0.57, 16.891], [-16.601, -1.82, 16.95], [-10.203, -2.936, 16.969], [-18.837, -0.041, 16.941], [-14.956, 2.635, 16.946], [-10.417, -0.875, 16.986], [-12.264, -3.26, 16.882], [-6.342, -0.371, 16.971], [-12.721, 0.837, 17.072], [-14.534, -1.518, 16.84], [-8.625, 1.415, 17.002], [-16.791, 0.268, 16.909], [-10.877, 3.23, 17.064], [-6.323, -0.306, 19.133], [-8.601, 1.455, 19.136], [-10.455, -0.919, 19.135], [-12.268, -3.261, 19.081], [-10.86, 3.218, 19.153], [-12.718, 0.823, 19.151], [-14.531, -1.508, 19.07], [-14.991, 2.589, 19.128], [-16.797, 0.265, 19.088], [-8.387, -0.621, 19.116], [-10.661, 1.149, 19.126], [-12.489, -1.217, 19.068], [-14.309, -3.556, 19.057], [-12.924, 2.903, 19.115], [-14.757, 0.546, 19.07], [-16.572, -1.79, 19.082], [-10.224, -2.972, 19.084], [-18.84, -0.022, 19.084], [-8.389, -0.619, 21.25], [-10.656, 1.144, 21.25], [-12.485, -1.207, 21.25], [-14.313, -3.558, 21.25], [-12.923, 2.907, 21.25], [-14.752, 0.556, 21.25], [-16.58, -1.795, 21.25], [-10.218, -2.97, 21.25], [-18.847, -0.031, 21.25], [-14.971, 2.613, 21.25], [-10.437, -0.913, 21.25], [-12.265, -3.264, 21.25], [-6.341, -0.325, 21.25], [-12.704, 0.85, 21.25], [-14.532, -1.501, 21.25], [-8.608, 1.438, 21.25], [-16.8, 0.262, 21.25], [-10.876, 3.201, 21.25], [-6.341, -0.325, 23.362], [-8.608, 1.438, 23.362], [-10.437, -0.913, 23.362], [-12.265, -3.264, 23.362], [-10.876, 3.201, 23.362], [-12.704, 0.85, 23.362], [-14.532, -1.501, 23.362], [-14.971, 2.613, 23.362], [-16.8, 0.262, 23.362], [-8.389, -0.619, 23.362], [-10.656, 1.144, 23.362], [-12.485, -1.207, 23.362], [-14.313, -3.558, 23.362], [-12.923, 2.907, 23.362], [-14.752, 0.556, 23.362], [-16.58, -1.795, 23.362], [-10.218, -2.97, 23.362], [-18.847, -0.031, 23.362]]}, "structure_relaxed_by_DFT": {"cell_angstrom": [[-6.801, 5.29, 0.0], [-7.752, -5.29, 0.0], [0.0, 0.0, 28.863]], "elements": ["O", "O", "O", "O", "O", "O", "Ga", "Ga", "Ga", "Ga", "Ga", "Ga", "Ga", "Ga", "O", "O", "O", "O", "O", "O", "O", "O", "O", "O", "O", "O", "Ga", "Ga", "Ga", "Ga", "Ga", "Ga", "Ga", "Ga", "O", "O", "O", "O", "O", "O", "O", "O", "O", "O", "O", "O", "Ga", "Ga", "Ga", "Ga", "Ga", "Ga", "Ga", "Ga", "O", "O", "O", "O", "O", "O", "O", "O", "O", "O", "O", "O", "Ga", "Ga", "Ga", "Ga", "Ga", "Ga", "Ga", "Ga", "O", "O", "O", "O", "O", "O", "Ti", "Ti", "Ti", "Ti", "Ti", "Ti", "Ti", "Ti", "Ti", "N", "N", "N", "N", "N", "N", "N", "N", "N", "Ti", "Ti", "Ti", "Ti", "Ti", "Ti", "Ti", "Ti", "Ti", "N", "N", "N", "N", "N", "N", "N", "N", "N", "Ti", "Ti", "Ti", "Ti", "Ti", "Ti", "Ti", "Ti", "Ti", "N", "N", "N", "N", "N", "N", "N", "N", "N", "Ti", "Ti", "Ti", "Ti", "Ti", "Ti", "Ti", "Ti", "Ti", "N", "N", "N", "N", "N", "N", "N", "N", "N"], "positions_angstrom": [[-2.686, 0.122, 5.504], [-9.963, 0.122, 5.504], [-4.162, 2.652, 5.604], [-4.638, -2.638, 5.604], [-6.798, 3.568, 5.5], [-7.274, -1.722, 5.5], [-2.669, 1.766, 6.456], [-9.946, 1.766, 6.456], [-8.388, -0.619, 6.34], [-1.111, -0.619, 6.34], [-11.469, -0.894, 6.15], [-4.193, -0.894, 6.15], [-6.005, 2.159, 6.355], [-6.481, -3.13, 6.355], [-10.149, -1.77, 7.215], [-2.872, -1.77, 7.215], [-8.414, -3.926, 6.819], [-7.938, 1.364, 6.819], [-5.316, 0.319, 6.999], [-12.593, 0.319, 6.999], [-5.347, 2.706, 8.026], [-5.823, -2.584, 8.026], [-8.029, -0.769, 8.222], [-7.554, 4.52, 8.222], [-2.886, 0.899, 8.183], [-10.162, 0.899, 8.183], [-5.84, 4.209, 8.942], [-6.316, -1.08, 8.942], [-4.634, 1.17, 8.854], [-11.911, 1.17, 8.854], [-8.69, -4.136, 8.789], [-8.215, 1.153, 8.789], [-9.929, -1.094, 8.963], [-2.652, -1.094, 8.963], [-11.702, -0.803, 9.644], [-4.425, -0.803, 9.644], [-6.49, 0.803, 9.644], [-6.966, -4.486, 9.644], [-9.334, -2.645, 9.865], [-8.858, 2.645, 9.865], [-1.784, -0.005, 10.418], [-9.104, -0.021, 10.476], [-4.17, 1.883, 10.6], [-11.496, 1.872, 10.69], [-6.246, 3.458, 10.655], [-6.736, -1.833, 10.73], [-2.414, 1.555, 11.286], [-9.753, 1.49, 11.433], [-8.452, -1.447, 11.566], [-7.99, 3.726, 11.34], [-12.129, -1.491, 11.414], [-4.872, -1.488, 11.443], [-6.008, 1.572, 11.404], [-6.558, -3.738, 11.346], [-10.394, -1.689, 12.212], [-3.101, -1.776, 12.101], [-8.265, -3.385, 12.132], [-7.843, 1.783, 12.062], [-5.569, 0.029, 12.297], [-12.805, 0.073, 12.31], [-5.196, 2.685, 12.901], [-5.489, -2.289, 13.352], [-8.071, -1.198, 13.567], [-7.607, 4.084, 13.223], [-2.786, 0.917, 12.982], [-10.089, 0.904, 13.235], [-13.69, -0.57, 13.805], [-6.205, -0.538, 13.974], [-4.07, 1.81, 14.093], [-11.194, 1.948, 14.473], [-8.477, -3.058, 13.986], [-7.956, 2.191, 13.868], [-10.425, -0.818, 13.978], [-2.82, -0.758, 13.7], [-12.202, -1.05, 14.796], [-4.343, 0.001, 14.749], [-6.747, 1.196, 14.753], [-7.689, -4.474, 14.797], [-10.154, -2.627, 14.782], [-9.311, 3.074, 14.81], [-8.386, -0.638, 17.001], [-10.684, 1.11, 16.952], [-12.472, -1.217, 16.823], [-14.327, -3.63, 16.816], [-12.922, 2.864, 16.997], [-14.746, 0.537, 16.826], [-16.603, -1.845, 16.881], [-10.199, -2.964, 16.904], [-18.851, -0.065, 16.875], [-14.963, 2.602, 16.871], [-10.432, -0.923, 16.926], [-12.263, -3.288, 16.822], [-6.342, -0.382, 16.882], [-12.714, 0.812, 16.997], [-14.543, -1.538, 16.768], [-8.626, 1.395, 16.928], [-16.797, 0.237, 16.848], [-10.885, 3.194, 16.984], [-6.327, -0.33, 19.018], [-8.604, 1.427, 19.032], [-10.454, -0.944, 19.024], [-12.269, -3.286, 18.994], [-10.868, 3.186, 19.037], [-12.717, 0.8, 19.054], [-14.533, -1.531, 18.96], [-14.988, 2.569, 19.023], [-16.804, 0.238, 18.989], [-8.391, -0.646, 19.009], [-10.66, 1.12, 19.039], [-12.494, -1.242, 18.995], [-14.314, -3.578, 18.988], [-12.929, 2.882, 19.012], [-14.761, 0.522, 18.994], [-16.577, -1.816, 19.0], [-10.225, -2.998, 19.017], [-18.844, -0.047, 19.006], [-8.394, -0.642, 21.164], [-10.661, 1.121, 21.164], [-12.489, -1.23, 21.164], [-14.318, -3.581, 21.164], [-12.928, 2.884, 21.164], [-14.756, 0.533, 21.164], [-16.585, -1.818, 21.164], [-10.222, -2.993, 21.164], [-18.852, -0.055, 21.164], [-14.976, 2.59, 21.164], [-10.442, -0.936, 21.164], [-12.27, -3.287, 21.164], [-6.346, -0.348, 21.164], [-12.709, 0.827, 21.164], [-14.537, -1.524, 21.164], [-8.613, 1.415, 21.164], [-16.804, 0.239, 21.164], [-10.88, 3.178, 21.164], [-6.346, -0.348, 23.277], [-8.613, 1.415, 23.277], [-10.442, -0.936, 23.277], [-12.27, -3.287, 23.277], [-10.88, 3.178, 23.277], [-12.709, 0.827, 23.277], [-14.537, -1.524, 23.277], [-14.976, 2.59, 23.277], [-16.804, 0.239, 23.277], [-8.394, -0.642, 23.277], [-10.661, 1.121, 23.277], [-12.489, -1.23, 23.277], [-14.318, -3.581, 23.277], [-12.928, 2.884, 23.277], [-14.756, 0.533, 23.277], [-16.585, -1.818, 23.277], [-10.222, -2.993, 23.277], [-18.852, -0.055, 23.277]]}, "notes_on_the_results": {"warnings": ["By PET-MAD's energies of known phases, these two would react, by 0.08 eV an atom. This is their contact before any new phase has grown."]}, "run_times": ["search of a film's placings with PET-MAD (152 atoms): 99 s on 16 vCPUs (Intel Xeon).", "r²SCAN+rVV10 relaxation of a slab, 6 runs (72 to 152 atoms): 54 to 749 s each on 16 vCPUs (AMD EPYC, Intel Xeon).", "r²SCAN+rVV10 levels of a slab (152 atoms): 100 s on 16 vCPUs (Intel Xeon)."]}